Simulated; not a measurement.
{"material": "Pd₂Ga on Ge(001)", "family": "metallic compounds on silicon and germanium", "design": {"semiconductor": "Ge", "face": "(001)", "contact": "Pd2Ga"}, "name": "Pd₂Ga on Ge(001)", "semiconductor": "Ge", "semiconductor_face": "(001)", "contact": "Pd2Ga", "contact_structure": "relaxed from COD 8102983", "contact_space_group": "Pnma", "spin": "none, so any magnetic order is left out", "terminating_element": null, "segregated_element": null, "method": "Periodic cells of alternating semiconductor and contact, each with two interfaces and its own orientation of the contact, which takes the strain. The learned potential PET-MAD chose each cell's endings and arrangement. Our DFT code then relaxed all but the semiconductor's middle in r²SCAN (PAW, 480 eV). A barrier joins r²SCAN's Fermi level to the bulk's HSE06 band edges through the electrostatic potential in that middle, with spin–orbit coupling in the valence edge. It and the interface energy are means of the cell's two interfaces. The interface energy is against the bulk semiconductor and the strained contact, whose strain energy is the learned potential's, at the chemical potentials given, and against the pure element for any added atoms. A relaxation has settled once its forces are under 0.12 eV/Å and the next step promises under 0.03 eV, or once they are under 0.35 eV/Å and two steps have gained under 0.03 eV.", "check_against_measurements": {"summary": "This method failed its comparison with measurements on such contacts. Against published barriers of 12 compound contacts on Si and Ge, half of them sputtered nitrides and most with one reading, it was 0.30 eV off (root mean square). The difference between two contacts was 0.36 eV off, which is worse than the 0.26 eV of predicting none, and had the right sign in only 7 of 18 pairs that differ by 0.2 eV or more. Three of the nitrides, including the worst miss, had an amorphous layer at the interface, which the calculation lacks, but it fails without them too. SiGe and interface energies are unchecked. So these values are this method's, and aren't known to be a real contact's.", "properties": {}}, "known_limit": "In the comparison with measurements, six of the seven contacts on Ge whose electron barriers were calculated under 0.35 eV measure 0.49 to 0.60 eV. So a low calculated electron barrier on Ge, or a high one for holes, is probably not a real contact's.", "notes": ["every interface is clean and at 0 K; the search lets the outer 3 to 4 Å of each crystal mix, which for a reactive metal can take up most or all of the contact, as that may be only 11 Å thick", "the search is short and can miss the lowest arrangement, and the barriers have no image lowering or band bending", "the k-mesh is shifted to leave out the zone's centre, so states at a band's very edge aren't sampled; a negative barrier means that the Fermi level lies in the band, and its size is rough", "VASP supplied the band edges' small steps from the k-mesh to the true extrema, and the spin–orbit shift"], "caution": "Some of these results are doubtful; see the notes after them.", "electron_barrier_eV": 0.58, "hole_barrier_eV": 0.07, "hse06_band_gap_eV": 0.65, "interface_energy_J_per_m2": 0.66, "values_are": "means over the cells", "cells_without_a_result": 0, "barrier_standard_error_eV": 0.08, "barrier_standard_error_is": "from the 0.14 eV by which such a contact's cells usually scatter", "chemical_potentials_against_the_elements_eV": {"Ge": 0.0, "Pd": -0.49, "Ga": -0.98}, "cells": [{"contact_face": "(100)", "contact_strains_percent": [2.9, -1.0], "area_angstrom2": 64.4, "formula": "Ga24Ge70Pd50", "electron_barrier_eV": 0.51, "hole_barrier_eV": 0.14, "interface_energy_J_per_m2": 0.62, "rough_electron_barriers_at_the_semiconductors_upper_and_lower_faces_from_the_field_in_its_middle_eV": [0.65, 0.38], "k_mesh": [4, 4, 1], "largest_force_eV_per_angstrom": 0.039, "relaxation_settled": true, "thickest_mixed_layer_angstrom": 0.0, "contact_atoms": 74, "contact_atoms_over_3.6_angstrom_from_the_semiconductors": 50, "structure_from_the_learned_potential": {"lattice_angstrom": [[8.027, 0.0, 0.0], [0.0, 8.027, 0.0], [2.924, -0.018, 41.804]], "species": ["Pd", "Pd", "Pd", "Pd", "Pd", "Pd", "Ga", "Ga", "Ga", "Ga", "Pd", "Pd", "Pd", "Pd", "Pd", "Pd", "Ge", "Ge", "Ge", "Ge", "Ge", "Ge", "Ge", "Ge", "Ge", "Ge", "Ge", "Ge", "Ge", "Ge", "Ge", "Ge", "Ge", "Ge", "Ge", "Ge", "Ge", "Ge", "Ge", "Ge", "Ge", "Ge", "Ge", "Ge", "Ge", "Ge", "Ge", "Ge", "Ge", "Ge", "Ge", "Ge", "Ge", "Ge", "Ge", "Ge", "Ge", "Ge", "Ge", "Ge", "Ge", "Ge", "Ge", "Ge", "Ge", "Ge", "Ge", "Ge", "Ge", "Ge", "Ge", "Ge", "Ge", "Ge", "Ge", "Ge", "Ge", "Ge", "Ge", "Ge", "Ge", "Ge", "Ge", "Ge", "Ge", "Ge", "Pd", "Pd", "Pd", "Pd", "Ga", "Ga", "Ga", "Ga", "Pd", "Pd", "Pd", "Pd", "Pd", "Pd", "Pd", "Pd", "Ga", "Ga", "Ga", "Ga", "Pd", "Pd", "Pd", "Pd", "Pd", "Pd", "Pd", "Pd", "Ga", "Ga", "Ga", "Ga", "Pd", "Pd", "Pd", "Pd", "Pd", "Pd", "Pd", "Pd", "Ga", "Ga", "Ga", "Ga", "Pd", "Pd", "Pd", "Pd", "Pd", "Pd", "Pd", "Pd", "Ga", "Ga", "Ga", "Ga", "Pd", "Pd"], "cartesian_positions_angstrom": [[2.198, 2.01, -14.684], [2.198, 6.022, -14.684], [5.42, 8.028, -14.138], [5.419, 4.019, -14.138], [0.273, 4.015, -13.604], [0.274, 8.029, -13.604], [2.954, 8.029, -13.283], [2.954, 4.017, -13.282], [6.791, 6.025, -12.942], [6.792, 2.012, -12.943], [4.276, 2.007, -12.371], [4.274, 6.021, -12.365], [1.456, 2.009, -12.013], [1.453, 6.022, -12.013], [6.121, 4.015, -11.305], [6.122, 8.029, -11.305], [0.515, 8.029, -11.001], [0.515, 4.014, -11.001], [5.204, 2.01, -9.977], [5.206, 6.023, -9.975], [2.683, 6.021, -9.9], [2.682, 2.008, -9.898], [5.946, 4.016, -8.622], [5.946, 8.031, -8.622], [2.091, 8.029, -8.544], [2.091, 4.017, -8.544], [8.02, 4.017, -7.22], [8.02, 8.03, -7.22], [4.022, 4.015, -7.033], [4.022, 0.002, -7.033], [4.023, 6.022, -5.64], [4.023, 2.009, -5.64], [-0.011, 6.023, -5.737], [-0.011, 2.01, -5.737], [6.02, 2.007, -4.257], [6.02, 6.02, -4.257], [2.007, 2.007, -4.257], [2.007, 6.02, -4.257], [6.02, 4.013, -2.838], [6.02, 8.027, -2.838], [2.007, 4.013, -2.838], [2.007, 8.027, -2.838], [0.0, 0.0, -1.419], [0.0, 4.013, -1.419], [4.013, 0.0, -1.419], [4.013, 4.013, -1.419], [0.0, 2.007, 0.0], [0.0, 6.02, 0.0], [4.013, 2.007, 0.0], [4.013, 6.02, 0.0], [2.007, 6.02, 1.419], [2.007, 2.007, 1.419], [6.02, 6.02, 1.419], [6.02, 2.007, 1.419], [2.007, 8.027, 2.838], [2.007, 4.013, 2.838], [6.02, 8.027, 2.838], [6.02, 4.013, 2.838], [4.013, 4.013, 4.257], [4.013, 0.0, 4.257], [8.027, 4.013, 4.257], [8.027, 0.0, 4.257], [4.006, 6.02, 5.679], [4.006, 2.006, 5.68], [8.025, 6.02, 5.687], [8.025, 2.006, 5.688], [6.008, 6.016, 7.1], [6.007, 2.003, 7.102], [2.008, 6.016, 7.119], [2.008, 2.003, 7.121], [6.01, 8.022, 8.524], [6.01, 4.01, 8.524], [2.002, 4.01, 8.555], [2.002, 8.021, 8.554], [8.003, 8.018, 9.955], [8.002, 4.004, 9.955], [4.022, 4.005, 9.987], [4.022, 8.021, 9.987], [7.994, 6.01, 11.384], [7.993, 1.997, 11.385], [4.056, 6.012, 11.421], [4.056, 1.999, 11.422], [2.001, 1.999, 12.774], [2.001, 6.012, 12.774], [6.038, 2.001, 12.921], [6.038, 6.014, 12.921], [1.259, 8.02, 13.984], [1.26, 4.006, 13.984], [6.231, 4.008, 14.422], [6.231, 8.021, 14.422], [3.733, 8.019, 14.83], [3.734, 4.006, 14.83], [7.729, 2.0, 15.288], [7.729, 6.013, 15.289], [2.304, 1.999, 15.549], [2.304, 6.012, 15.549], [5.162, 2.001, 16.076], [5.162, 6.014, 16.076], [0.397, 4.005, 16.659], [0.398, 8.019, 16.66], [3.308, 4.004, 17.348], [3.308, 8.017, 17.348], [5.904, 4.006, 17.5], [5.904, 8.02, 17.5], [1.889, 1.999, 18.066], [1.889, 6.012, 18.066], [7.305, 1.998, 18.252], [7.305, 6.011, 18.251], [4.47, 1.997, 18.877], [4.47, 6.01, 18.877], [1.069, 4.004, 19.385], [1.069, 8.017, 19.385], [6.242, 4.002, 20.053], [6.241, 8.015, 20.052], [3.64, 4.003, 20.232], [3.64, 8.016, 20.232], [7.647, 1.996, 20.792], [7.647, 6.009, 20.792], [2.237, 1.995, 20.964], [2.237, 6.008, 20.964], [5.081, 1.995, 21.628], [5.081, 6.009, 21.628], [0.45, 4.002, 22.12], [0.45, 8.015, 22.12], [3.292, 4.001, 22.789], [3.292, 8.014, 22.789], [5.91, 4.002, 22.956], [5.91, 8.016, 22.956], [1.89, 1.995, 23.519], [1.89, 6.008, 23.519], [7.31, 1.994, 23.686], [7.31, 6.008, 23.684], [4.463, 1.993, 24.365], [4.464, 6.006, 24.366], [1.049, 4.0, 24.877], [1.049, 8.013, 24.877], [6.243, 3.998, 25.501], [6.243, 8.012, 25.502], [3.658, 3.999, 25.677], [3.658, 8.013, 25.677], [7.652, 1.992, 26.231], [7.652, 6.005, 26.227], [2.238, 1.991, 26.381], [2.239, 6.004, 26.381]]}, "structure_relaxed_in_r2scan": {"lattice_angstrom": [[8.027, 0.0, 0.0], [0.0, 8.027, 0.0], [2.952, -0.018, 41.841]], "species": ["Pd", "Pd", "Pd", "Pd", "Pd", "Pd", "Ga", "Ga", "Ga", "Ga", "Pd", "Pd", "Pd", "Pd", "Pd", "Pd", "Ge", "Ge", "Ge", "Ge", "Ge", "Ge", "Ge", "Ge", "Ge", "Ge", "Ge", "Ge", "Ge", "Ge", "Ge", "Ge", "Ge", "Ge", "Ge", "Ge", "Ge", "Ge", "Ge", "Ge", "Ge", "Ge", "Ge", "Ge", "Ge", "Ge", "Ge", "Ge", "Ge", "Ge", "Ge", "Ge", "Ge", "Ge", "Ge", "Ge", "Ge", "Ge", "Ge", "Ge", "Ge", "Ge", "Ge", "Ge", "Ge", "Ge", "Ge", "Ge", "Ge", "Ge", "Ge", "Ge", "Ge", "Ge", "Ge", "Ge", "Ge", "Ge", "Ge", "Ge", "Ge", "Ge", "Ge", "Ge", "Ge", "Ge", "Pd", "Pd", "Pd", "Pd", "Ga", "Ga", "Ga", "Ga", "Pd", "Pd", "Pd", "Pd", "Pd", "Pd", "Pd", "Pd", "Ga", "Ga", "Ga", "Ga", "Pd", "Pd", "Pd", "Pd", "Pd", "Pd", "Pd", "Pd", "Ga", "Ga", "Ga", "Ga", "Pd", "Pd", "Pd", "Pd", "Pd", "Pd", "Pd", "Pd", "Ga", "Ga", "Ga", "Ga", "Pd", "Pd", "Pd", "Pd", "Pd", "Pd", "Pd", "Pd", "Ga", "Ga", "Ga", "Ga", "Pd", "Pd"], "cartesian_positions_angstrom": [[2.187, 2.012, -14.711], [2.187, 6.025, -14.711], [5.359, 8.031, -14.136], [5.359, 4.02, -14.136], [0.271, 4.018, -13.59], [0.272, 8.032, -13.59], [2.951, 8.032, -13.313], [2.951, 4.019, -13.312], [6.725, 6.025, -12.983], [6.725, 2.012, -12.984], [4.247, 2.012, -12.347], [4.247, 6.026, -12.345], [1.451, 2.012, -12.032], [1.45, 6.025, -12.031], [6.113, 4.018, -11.305], [6.113, 8.032, -11.305], [0.506, 8.032, -11.027], [0.506, 4.019, -11.026], [5.169, 2.011, -9.985], [5.17, 6.024, -9.985], [2.652, 6.024, -9.891], [2.652, 2.01, -9.89], [5.948, 4.016, -8.625], [5.948, 8.03, -8.625], [2.104, 8.03, -8.519], [2.104, 4.017, -8.519], [8.02, 4.016, -7.21], [8.02, 8.029, -7.21], [4.037, 4.016, -7.026], [4.038, 0.003, -7.026], [4.029, 6.022, -5.644], [4.029, 2.009, -5.644], [-0.011, 6.022, -5.734], [-0.011, 2.009, -5.734], [6.02, 2.007, -4.257], [6.02, 6.02, -4.257], [2.007, 2.007, -4.257], [2.007, 6.02, -4.257], [6.02, 4.013, -2.838], [6.02, 8.027, -2.838], [2.007, 4.013, -2.838], [2.007, 8.027, -2.838], [0.0, 0.0, -1.419], [0.0, 4.013, -1.419], [4.013, 0.0, -1.419], [4.013, 4.013, -1.419], [0.0, 2.007, 0.0], [0.0, 6.02, 0.0], [4.013, 2.007, 0.0], [4.013, 6.02, 0.0], [2.007, 6.02, 1.419], [2.007, 2.007, 1.419], [6.02, 6.02, 1.419], [6.02, 2.007, 1.419], [2.007, 8.027, 2.838], [2.007, 4.013, 2.838], [6.02, 8.027, 2.838], [6.02, 4.013, 2.838], [4.013, 4.013, 4.257], [4.013, 0.0, 4.257], [8.027, 4.013, 4.257], [8.027, 0.0, 4.257], [4.013, 6.02, 5.682], [4.013, 2.006, 5.682], [8.036, 6.019, 5.689], [8.036, 2.006, 5.689], [6.021, 6.018, 7.101], [6.021, 2.004, 7.101], [2.016, 6.018, 7.128], [2.016, 2.004, 7.128], [6.025, 8.024, 8.524], [6.025, 4.01, 8.524], [2.021, 4.01, 8.564], [2.021, 8.024, 8.564], [8.016, 8.023, 9.962], [8.016, 4.01, 9.962], [4.046, 4.009, 9.984], [4.046, 8.022, 9.984], [8.027, 6.016, 11.406], [8.027, 2.003, 11.406], [4.067, 6.015, 11.412], [4.067, 2.002, 11.412], [2.055, 1.999, 12.787], [2.055, 6.012, 12.787], [6.042, 2.0, 12.909], [6.042, 6.013, 12.909], [1.289, 8.019, 13.971], [1.289, 4.006, 13.971], [6.242, 4.006, 14.395], [6.242, 8.02, 14.395], [3.737, 8.019, 14.835], [3.737, 4.006, 14.835], [7.748, 1.999, 15.26], [7.748, 6.012, 15.26], [2.312, 1.999, 15.56], [2.312, 6.012, 15.56], [5.178, 1.999, 16.067], [5.178, 6.013, 16.067], [0.346, 4.005, 16.642], [0.346, 8.018, 16.642], [3.285, 4.005, 17.332], [3.285, 8.018, 17.332], [5.864, 4.005, 17.55], [5.864, 8.018, 17.55], [1.863, 1.998, 18.041], [1.864, 6.011, 18.041], [7.291, 1.998, 18.258], [7.291, 6.011, 18.258], [4.428, 1.997, 18.881], [4.428, 6.01, 18.881], [1.074, 4.004, 19.381], [1.074, 8.017, 19.381], [6.242, 4.003, 20.054], [6.242, 8.017, 20.053], [3.633, 4.004, 20.236], [3.633, 8.017, 20.236], [7.655, 1.996, 20.775], [7.655, 6.01, 20.776], [2.226, 1.997, 20.97], [2.226, 6.01, 20.97], [5.097, 1.996, 21.635], [5.097, 6.009, 21.635], [0.388, 4.002, 22.144], [0.388, 8.016, 22.144], [3.265, 4.002, 22.758], [3.264, 8.015, 22.758], [5.87, 4.002, 22.984], [5.87, 8.016, 22.984], [1.846, 1.995, 23.492], [1.846, 6.008, 23.492], [7.272, 1.995, 23.723], [7.272, 6.009, 23.722], [4.41, 1.995, 24.368], [4.41, 6.008, 24.368], [1.096, 4.002, 24.904], [1.096, 8.015, 24.904], [6.237, 4.001, 25.515], [6.237, 8.014, 25.516], [3.662, 4.001, 25.686], [3.662, 8.015, 25.686], [7.691, 1.995, 26.21], [7.691, 6.008, 26.208], [2.276, 1.994, 26.435], [2.276, 6.008, 26.435]]}}, {"contact_face": "(001)", "contact_strains_percent": [2.4, -6.7], "area_angstrom2": 64.4, "formula": "Ga24Ge58Pd56", "electron_barrier_eV": 0.59, "hole_barrier_eV": 0.06, "interface_energy_J_per_m2": 0.64, "depth_of_the_deepest_atom_whose_bonding_differs_from_the_bulks_angstrom": 5.6, "k_mesh": [6, 2, 1], "largest_force_eV_per_angstrom": 0.076, "relaxation_settled": true, "thickest_mixed_layer_angstrom": 0.8, "contact_atoms": 80, "contact_atoms_over_3.6_angstrom_from_the_semiconductors": 54, "structure_from_the_learned_potential": {"lattice_angstrom": [[4.013, 4.013, 0.0], [-8.027, 8.027, 0.0], [1.341, -3.346, 38.27]], "species": ["Ga", "Ga", "Ga", "Pd", "Pd", "Pd", "Pd", "Pd", "Pd", "Ga", "Ga", "Ga", "Pd", "Pd", "Pd", "Pd", "Pd", "Pd", "Ge", "Ge", "Ge", "Ge", "Pd", "Ge", "Ge", "Ge", "Ge", "Ge", "Ge", "Ge", "Ge", "Ge", "Ge", "Ge", "Ge", "Ge", "Ge", "Ge", "Ge", "Ge", "Ge", "Ge", "Ge", "Ge", "Ge", "Ge", "Ge", "Ge", "Ge", "Ge", "Ge", "Ge", "Ge", "Ge", "Ge", "Ge", "Ge", "Ge", "Ge", "Ge", "Ge", "Ge", "Ge", "Ge", "Ge", "Ge", "Ge", "Ge", "Ge", "Ge", "Ge", "Ge", "Ge", "Pd", "Ge", "Ge", "Ge", "Ge", "Pd", "Pd", "Pd", "Pd", "Pd", "Pd", "Ga", "Ga", "Ga", "Pd", "Pd", "Pd", "Pd", "Pd", "Pd", "Ga", "Ga", "Ga", "Pd", "Pd", "Pd", "Pd", "Pd", "Pd", "Ga", "Ga", "Ga", "Pd", "Pd", "Pd", "Pd", "Pd", "Pd", "Ga", "Ga", "Ga", "Pd", "Pd", "Pd", "Pd", "Pd", "Pd", "Ga", "Ga", "Ga", "Pd", "Pd", "Pd", "Pd", "Pd", "Pd", "Ga", "Ga", "Ga", "Pd", "Pd", "Pd", "Pd", "Pd", "Pd"], "cartesian_positions_angstrom": [[-2.791, 3.459, -13.269], [0.001, 0.74, -13.315], [-5.366, 5.99, -13.298], [1.798, 2.489, -12.87], [-0.95, 5.204, -12.858], [-3.622, 7.862, -12.957], [-6.134, 7.838, -11.869], [-0.962, 2.575, -11.861], [-3.51, 5.354, -11.676], [0.964, 4.454, -11.507], [-1.659, 7.251, -11.67], [-4.342, 9.569, -11.287], [3.361, 3.974, -10.897], [-1.946, 9.38, -10.34], [1.215, 2.202, -9.986], [0.527, 6.842, -10.512], [-4.027, 7.46, -9.523], [-0.782, 4.462, -9.523], [-6.511, 7.796, -9.421], [-1.268, 2.054, -9.43], [-3.182, 5.048, -9.191], [-1.548, 7.208, -8.929], [-4.228, 10.177, -8.612], [2.077, 3.929, -8.348], [-4.136, 4.069, -7.077], [-0.07, 4.094, -7.168], [-4.644, 7.985, -7.141], [-7.29, 8.001, -6.931], [0.005, 2.054, -5.735], [0.028, 6.056, -5.688], [-4.065, 6.066, -5.677], [-4.003, 9.974, -5.712], [-2.007, 10.033, -4.257], [2.007, 2.007, -4.257], [2.007, 6.02, -4.257], [-2.007, 6.02, -4.257], [-6.02, 8.027, -2.838], [2.007, 4.013, -2.838], [-2.007, 4.013, -2.838], [-2.007, 8.027, -2.838], [0.0, 8.027, -1.419], [-4.013, 8.027, -1.419], [4.013, 4.013, -1.419], [0.0, 4.013, -1.419], [-4.013, 6.02, 0.0], [-4.013, 10.033, 0.0], [0.0, 2.007, 0.0], [0.0, 6.02, 0.0], [2.007, 6.02, 1.419], [-2.007, 6.02, 1.419], [-2.007, 10.033, 1.419], [2.007, 2.007, 1.419], [-2.007, 4.013, 2.838], [-2.007, 8.027, 2.838], [-6.02, 8.027, 2.838], [2.007, 4.013, 2.838], [4.013, 4.013, 4.257], [0.0, 4.013, 4.257], [0.0, 8.027, 4.257], [-4.013, 8.027, 4.257], [-0.044, 1.969, 5.639], [-0.009, 6.062, 5.709], [-3.969, 6.004, 5.694], [-4.02, 10.05, 5.723], [1.907, 2.03, 7.082], [-5.968, 6.045, 7.114], [2.009, 5.947, 7.141], [-1.993, 6.07, 7.196], [-1.261, 3.973, 8.347], [-6.14, 8.069, 8.498], [1.371, 3.952, 8.56], [-2.085, 8.114, 8.62], [-3.941, 3.933, 9.78], [1.791, 6.164, 10.025], [-3.555, 11.19, 10.342], [-5.232, 9.061, 10.623], [-0.493, 3.781, 10.838], [-3.278, 6.08, 10.858], [-2.818, 8.497, 10.961], [1.994, 3.454, 10.942], [-0.793, 6.216, 11.409], [0.073, 1.347, 11.73], [-5.493, 6.842, 11.95], [-2.658, 3.977, 12.315], [1.689, 5.56, 12.704], [-1.044, 8.462, 12.928], [-3.678, 11.271, 13.087], [-5.529, 9.371, 13.111], [-0.107, 3.82, 13.282], [-2.962, 6.588, 13.289], [-2.957, 9.226, 14.273], [-0.201, 6.501, 14.29], [2.398, 3.857, 14.381], [-4.792, 7.477, 14.694], [0.656, 1.989, 14.738], [-2.0, 4.75, 14.734], [-4.434, 5.049, 15.432], [-7.124, 7.678, 15.567], [-1.727, 2.358, 15.455], [-2.409, 7.046, 16.109], [-5.107, 9.694, 16.142], [0.251, 4.368, 16.171], [-0.042, 6.753, 16.882], [-2.722, 9.392, 16.914], [2.613, 4.051, 16.963], [-2.267, 4.538, 17.28], [-4.91, 7.191, 17.287], [0.419, 1.852, 17.314], [-0.859, 8.593, 18.362], [-3.523, 11.259, 18.389], [1.804, 5.936, 18.37], [-3.063, 6.389, 18.746], [-5.732, 9.056, 18.741], [-0.399, 3.727, 18.732], [-0.7, 6.092, 19.501], [-3.365, 8.756, 19.508], [1.979, 3.406, 19.498], [-2.707, 4.083, 20.189], [-5.371, 6.751, 20.197], [-0.029, 1.393, 20.188], [-1.068, 8.398, 20.951], [-3.724, 11.071, 20.961], [1.62, 5.717, 20.952], [-2.873, 6.599, 21.334], [-5.54, 9.26, 21.324], [-0.182, 3.904, 21.299], [-0.25, 6.531, 22.388], [-2.934, 9.212, 22.412], [2.443, 3.845, 22.401], [-2.071, 4.708, 22.733], [-4.726, 7.418, 22.809], [0.619, 2.03, 22.77], [-4.429, 5.036, 23.518], [-7.094, 7.71, 23.578], [-1.764, 2.327, 23.557], [-2.394, 7.038, 24.244], [-5.104, 9.729, 24.254], [0.233, 4.326, 24.12]]}, "structure_relaxed_in_r2scan": {"lattice_angstrom": [[4.013, 4.013, 0.0], [-8.027, 8.027, 0.0], [1.354, -3.348, 38.277]], "species": ["Ga", "Ga", "Ga", "Pd", "Pd", "Pd", "Pd", "Pd", "Pd", "Ga", "Ga", "Ga", "Pd", "Pd", "Pd", "Pd", "Pd", "Pd", "Ge", "Ge", "Ge", "Ge", "Pd", "Ge", "Ge", "Ge", "Ge", "Ge", "Ge", "Ge", "Ge", "Ge", "Ge", "Ge", "Ge", "Ge", "Ge", "Ge", "Ge", "Ge", "Ge", "Ge", "Ge", "Ge", "Ge", "Ge", "Ge", "Ge", "Ge", "Ge", "Ge", "Ge", "Ge", "Ge", "Ge", "Ge", "Ge", "Ge", "Ge", "Ge", "Ge", "Ge", "Ge", "Ge", "Ge", "Ge", "Ge", "Ge", "Ge", "Ge", "Ge", "Ge", "Ge", "Pd", "Ge", "Ge", "Ge", "Ge", "Pd", "Pd", "Pd", "Pd", "Pd", "Pd", "Ga", "Ga", "Ga", "Pd", "Pd", "Pd", "Pd", "Pd", "Pd", "Ga", "Ga", "Ga", "Pd", "Pd", "Pd", "Pd", "Pd", "Pd", "Ga", "Ga", "Ga", "Pd", "Pd", "Pd", "Pd", "Pd", "Pd", "Ga", "Ga", "Ga", "Pd", "Pd", "Pd", "Pd", "Pd", "Pd", "Ga", "Ga", "Ga", "Pd", "Pd", "Pd", "Pd", "Pd", "Pd", "Ga", "Ga", "Ga", "Pd", "Pd", "Pd", "Pd", "Pd", "Pd"], "cartesian_positions_angstrom": [[-2.75, 3.467, -13.282], [-0.001, 0.761, -13.306], [-5.361, 6.05, -13.331], [1.802, 2.494, -12.828], [-0.944, 5.237, -12.842], [-3.64, 7.897, -12.922], [-6.177, 7.836, -11.845], [-0.943, 2.59, -11.817], [-3.522, 5.344, -11.738], [0.936, 4.434, -11.473], [-1.702, 7.272, -11.622], [-4.354, 9.58, -11.234], [3.344, 4.005, -10.815], [-1.913, 9.393, -10.267], [1.224, 2.212, -9.952], [0.524, 6.82, -10.555], [-4.012, 7.485, -9.51], [-0.794, 4.535, -9.438], [-6.487, 7.808, -9.393], [-1.329, 2.146, -9.349], [-3.295, 5.054, -9.216], [-1.534, 7.028, -8.921], [-4.25, 10.21, -8.574], [2.115, 3.985, -8.329], [-4.182, 4.034, -7.118], [-0.015, 4.046, -7.138], [-4.614, 7.976, -7.098], [-7.199, 8.007, -6.906], [0.009, 2.009, -5.72], [0.02, 6.045, -5.69], [-4.061, 6.028, -5.671], [-4.005, 9.986, -5.707], [-2.007, 10.033, -4.257], [2.007, 2.007, -4.257], [2.007, 6.02, -4.257], [-2.007, 6.02, -4.257], [-6.02, 8.027, -2.838], [2.007, 4.013, -2.838], [-2.007, 4.013, -2.838], [-2.007, 8.027, -2.838], [0.0, 8.027, -1.419], [-4.013, 8.027, -1.419], [4.013, 4.013, -1.419], [0.0, 4.013, -1.419], [-4.013, 6.02, 0.0], [-4.013, 10.033, 0.0], [0.0, 2.007, 0.0], [0.0, 6.02, 0.0], [2.007, 6.02, 1.419], [-2.007, 6.02, 1.419], [-2.007, 10.033, 1.419], [2.007, 2.007, 1.419], [-2.007, 4.013, 2.838], [-2.007, 8.027, 2.838], [-6.02, 8.027, 2.838], [2.007, 4.013, 2.838], [4.013, 4.013, 4.257], [0.0, 4.013, 4.257], [0.0, 8.027, 4.257], [-4.013, 8.027, 4.257], [-0.028, 1.972, 5.629], [-0.008, 6.06, 5.689], [-3.98, 6.002, 5.696], [-4.021, 10.04, 5.715], [1.918, 2.01, 7.081], [-5.986, 6.04, 7.118], [2.014, 5.964, 7.109], [-1.986, 6.026, 7.17], [-1.191, 3.967, 8.321], [-6.196, 8.048, 8.537], [1.4, 3.966, 8.518], [-2.016, 8.066, 8.585], [-3.891, 3.981, 9.75], [1.767, 6.192, 10.031], [-3.542, 11.044, 10.344], [-5.312, 9.066, 10.636], [-0.464, 3.798, 10.808], [-3.32, 6.156, 10.773], [-2.82, 8.553, 10.878], [2.009, 3.47, 10.935], [-0.781, 6.223, 11.379], [0.096, 1.363, 11.679], [-5.486, 6.826, 11.972], [-2.672, 4.011, 12.246], [1.682, 5.572, 12.672], [-1.066, 8.444, 12.89], [-3.708, 11.284, 13.037], [-5.539, 9.363, 13.165], [-0.141, 3.817, 13.26], [-2.941, 6.597, 13.244], [-2.947, 9.248, 14.254], [-0.193, 6.502, 14.252], [2.391, 3.887, 14.351], [-4.751, 7.481, 14.692], [0.667, 2.046, 14.771], [-1.991, 4.77, 14.728], [-4.428, 5.048, 15.388], [-7.116, 7.701, 15.5], [-1.734, 2.372, 15.435], [-2.4, 7.059, 16.081], [-5.085, 9.724, 16.14], [0.26, 4.382, 16.166], [-0.031, 6.772, 16.868], [-2.697, 9.408, 16.894], [2.628, 4.078, 16.947], [-2.261, 4.55, 17.283], [-4.909, 7.198, 17.268], [0.416, 1.858, 17.315], [-0.868, 8.583, 18.352], [-3.535, 11.246, 18.357], [1.785, 5.932, 18.367], [-3.104, 6.361, 18.765], [-5.765, 9.023, 18.751], [-0.425, 3.704, 18.757], [-0.727, 6.078, 19.497], [-3.388, 8.741, 19.487], [1.968, 3.386, 19.483], [-2.721, 4.067, 20.216], [-5.398, 6.736, 20.209], [-0.045, 1.381, 20.201], [-1.096, 8.377, 20.94], [-3.764, 11.042, 20.938], [1.592, 5.685, 20.944], [-2.894, 6.599, 21.35], [-5.55, 9.249, 21.338], [-0.19, 3.89, 21.33], [-0.249, 6.538, 22.388], [-2.927, 9.23, 22.42], [2.449, 3.852, 22.419], [-2.048, 4.742, 22.758], [-4.713, 7.437, 22.833], [0.644, 2.048, 22.792], [-4.417, 5.047, 23.537], [-7.08, 7.725, 23.613], [-1.74, 2.36, 23.561], [-2.393, 7.05, 24.276], [-5.095, 9.725, 24.295], [0.245, 4.354, 24.191]]}}, {"contact_face": "(001)", "contact_strains_percent": [5.0, 2.4], "area_angstrom2": 96.6, "formula": "Ga24Ge96Pd59", "electron_barrier_eV": 0.64, "hole_barrier_eV": 0.01, "interface_energy_J_per_m2": 0.73, "k_mesh": [6, 2, 1], "largest_force_eV_per_angstrom": 0.094, "relaxation_settled": true, "thickest_mixed_layer_angstrom": 2.5, "contact_atoms": 83, "contact_atoms_over_3.6_angstrom_from_the_semiconductors": 42, "structure_from_the_learned_potential": {"lattice_angstrom": [[4.013, 4.013, 0.0], [-12.04, 12.04, 0.0], [-4.633, 2.868, 35.373]], "species": ["Ga", "Ga", "Ga", "Ga", "Pd", "Pd", "Pd", "Pd", "Pd", "Pd", "Pd", "Pd", "Ga", "Ga", "Ga", "Ga", "Pd", "Pd", "Pd", "Pd", "Ge", "Pd", "Pd", "Pd", "Ge", "Ge", "Ge", "Ge", "Pd", "Ge", "Ge", "Ge", "Ge", "Pd", "Ge", "Ge", "Ge", "Ge", "Ge", "Ge", "Ge", "Ge", "Ge", "Ge", "Ge", "Ge", "Ge", "Ge", "Ge", "Ge", "Ge", "Ge", "Ge", "Ge", "Ge", "Ge", "Ge", "Ge", "Ge", "Ge", "Ge", "Ge", "Ge", "Ge", "Ge", "Ge", "Ge", "Ge", "Ge", "Ge", "Ge", "Ge", "Ge", "Ge", "Ge", "Ge", "Ge", "Ge", "Ge", "Ge", "Ge", "Ge", "Ge", "Ge", "Ge", "Ge", "Ge", "Ge", "Ge", "Ge", "Ge", "Ge", "Ge", "Ge", "Ge", "Ge", "Ge", "Ge", "Ge", "Ge", "Ge", "Ge", "Ge", "Ge", "Ge", "Ge", "Ge", "Ge", "Ge", "Ge", "Ge", "Ge", "Ge", "Ge", "Ge", "Ge", "Pd", "Pd", "Ge", "Pd", "Ge", "Pd", "Ge", "Pd", "Pd", "Pd", "Pd", "Ge", "Ge", "Pd", "Pd", "Ga", "Ga", "Ga", "Ga", "Pd", "Pd", "Pd", "Pd", "Pd", "Pd", "Pd", "Pd", "Ga", "Ga", "Ga", "Ga", "Pd", "Pd", "Pd", "Pd", "Pd", "Pd", "Pd", "Pd", "Ga", "Ga", "Ga", "Ga", "Pd", "Pd", "Pd", "Pd", "Pd", "Pd", "Pd", "Pd", "Ga", "Ga", "Ga", "Ga", "Pd", "Pd", "Pd", "Pd", "Pd", "Pd", "Pd", "Pd"], "cartesian_positions_angstrom": [[-1.633, 7.352, -15.463], [1.286, 4.361, -15.443], [-7.79, 13.309, -15.386], [-4.718, 10.267, -15.225], [-0.864, 2.113, -15.156], [-9.969, 11.154, -15.052], [-3.848, 5.121, -14.954], [-6.967, 8.189, -14.841], [-8.757, 15.354, -14.247], [-5.855, 12.269, -14.142], [-2.798, 9.122, -13.902], [0.466, 6.352, -13.965], [-4.87, 7.207, -13.783], [-7.936, 10.336, -13.76], [-1.692, 4.053, -13.752], [1.096, 1.154, -13.793], [-2.148, 6.462, -13.139], [0.691, 3.682, -12.963], [-8.592, 12.829, -12.931], [-5.645, 9.87, -12.623], [-0.56, 8.345, -12.605], [-1.174, 1.547, -12.396], [-10.222, 10.354, -12.258], [-6.789, 7.28, -12.062], [-8.546, 15.266, -11.842], [-5.041, 12.195, -11.823], [-3.656, 8.867, -11.536], [0.166, 5.651, -11.492], [-4.134, 6.414, -11.376], [-8.661, 11.533, -10.796], [0.484, 2.435, -10.811], [-6.537, 10.144, -10.242], [-2.022, 6.01, -10.155], [-9.31, 13.91, -9.977], [-6.011, 6.046, -9.905], [-1.872, 2.007, -9.905], [-6.731, 14.067, -9.731], [-6.153, 8.156, -8.63], [2.104, 3.902, -8.61], [-6.03, 11.98, -8.577], [-2.006, 4.068, -8.578], [-1.955, 7.978, -8.577], [-10.02, 12.109, -8.424], [-4.052, 8.051, -7.215], [0.047, 4.019, -7.179], [-4.053, 12.044, -7.108], [0.017, 8.036, -7.109], [-7.993, 11.975, -7.054], [3.998, 4.05, -7.042], [-8.031, 9.999, -5.644], [-8.016, 14.03, -5.677], [-4.023, 6.056, -5.715], [-4.011, 10.016, -5.707], [-0.004, 2.057, -5.672], [0.014, 6.011, -5.701], [-2.007, 10.033, -4.257], [-6.02, 10.033, -4.257], [2.007, 6.02, -4.257], [-2.007, 6.02, -4.257], [-6.02, 14.047, -4.257], [-10.033, 14.047, -4.257], [-6.02, 8.027, -2.838], [-6.02, 12.04, -2.838], [-2.007, 4.013, -2.838], [-2.007, 8.027, -2.838], [-10.033, 12.04, -2.838], [2.007, 4.013, -2.838], [0.0, 8.027, -1.419], [-4.013, 8.027, -1.419], [-8.027, 16.053, -1.419], [0.0, 4.013, -1.419], [-4.013, 12.04, -1.419], [-8.027, 12.04, -1.419], [-4.013, 6.02, 0.0], [-4.013, 10.033, 0.0], [0.0, 2.007, 0.0], [0.0, 6.02, 0.0], [-8.027, 10.033, 0.0], [-8.027, 14.047, 0.0], [2.007, 6.02, 1.419], [-2.007, 6.02, 1.419], [-6.02, 14.047, 1.419], [-10.033, 14.047, 1.419], [-2.007, 10.033, 1.419], [-6.02, 10.033, 1.419], [-2.007, 4.013, 2.838], [-2.007, 8.027, 2.838], [-10.033, 12.04, 2.838], [2.007, 4.013, 2.838], [-6.02, 8.027, 2.838], [-6.02, 12.04, 2.838], [-8.027, 16.053, 4.257], [0.0, 4.013, 4.257], [-4.013, 12.04, 4.257], [-8.027, 12.04, 4.257], [0.0, 8.027, 4.257], [-4.013, 8.027, 4.257], [-0.105, 2.022, 5.754], [-0.003, 5.98, 5.714], [-7.926, 10.016, 5.724], [-8.088, 14.021, 5.666], [-3.992, 6.058, 5.633], [-3.97, 10.052, 5.661], [-6.034, 13.896, 6.991], [-5.972, 6.162, 7.041], [-2.033, 6.01, 7.093], [-10.095, 13.978, 7.136], [-5.849, 9.935, 7.216], [1.895, 6.048, 7.3], [-1.732, 8.138, 8.296], [-10.24, 11.854, 8.385], [-5.829, 12.011, 8.552], [1.82, 3.89, 8.678], [-3.079, 4.398, 8.685], [-5.423, 7.959, 8.693], [-8.034, 11.391, 9.51], [1.662, 6.352, 9.826], [-9.296, 13.521, 10.074], [-0.209, 3.525, 10.034], [-3.369, 7.893, 10.125], [-8.218, 8.949, 10.22], [-4.823, 5.36, 10.357], [-7.516, 15.308, 10.456], [-2.017, 5.075, 10.927], [-6.703, 12.804, 11.084], [-6.036, 8.129, 11.058], [2.146, 3.889, 11.195], [-0.478, 7.004, 11.284], [-3.291, 9.992, 11.373], [0.285, 1.627, 11.64], [-8.933, 10.902, 11.881], [-3.742, 6.652, 12.36], [-6.422, 10.376, 12.426], [-9.368, 13.292, 12.593], [-0.156, 4.177, 12.613], [1.579, 6.27, 12.644], [-4.404, 11.992, 12.611], [-1.688, 8.76, 12.863], [-7.523, 15.076, 12.927], [-4.508, 8.984, 13.45], [-1.476, 6.062, 13.617], [-7.367, 12.254, 13.864], [1.736, 3.168, 13.902], [-0.544, 1.049, 14.042], [-6.592, 6.938, 14.074], [-3.518, 3.994, 14.068], [-9.535, 9.932, 14.139], [-10.062, 12.474, 14.927], [-1.044, 3.456, 14.857], [-4.153, 6.42, 14.807], [-7.064, 9.457, 14.748], [-8.056, 14.483, 15.613], [0.928, 5.511, 15.393], [-2.149, 8.414, 15.483], [-5.037, 11.444, 15.394], [1.481, 2.935, 16.343], [-1.554, 5.966, 16.158], [-4.574, 8.98, 16.106], [-7.538, 12.021, 16.342], [-0.357, 1.118, 16.528], [-3.36, 4.165, 16.521], [-6.397, 7.177, 16.544], [-9.378, 10.158, 16.596], [-9.529, 13.0, 17.653], [-0.508, 3.997, 17.521], [-3.57, 6.984, 17.494], [-6.539, 9.986, 17.462], [-7.337, 15.203, 17.978], [1.664, 6.155, 17.795], [-1.369, 9.188, 17.756], [-4.394, 12.162, 17.831], [2.214, 3.705, 18.624], [-0.82, 6.71, 18.468], [-3.85, 9.703, 18.557], [-6.825, 12.702, 18.737], [0.182, 1.668, 19.208], [-2.826, 4.693, 19.2], [-5.828, 7.733, 19.258], [-8.82, 10.68, 19.274]]}, "structure_relaxed_in_r2scan": {"lattice_angstrom": [[4.013, 4.013, 0.0], [-12.04, 12.04, 0.0], [-4.613, 2.853, 35.365]], "species": ["Ga", "Ga", "Ga", "Ga", "Pd", "Pd", "Pd", "Pd", "Pd", "Pd", "Pd", "Pd", "Ga", "Ga", "Ga", "Ga", "Pd", "Pd", "Pd", "Pd", "Ge", "Pd", "Pd", "Pd", "Ge", "Ge", "Ge", "Ge", "Pd", "Ge", "Ge", "Ge", "Ge", "Pd", "Ge", "Ge", "Ge", "Ge", "Ge", "Ge", "Ge", "Ge", "Ge", "Ge", "Ge", "Ge", "Ge", "Ge", "Ge", "Ge", "Ge", "Ge", "Ge", "Ge", "Ge", "Ge", "Ge", "Ge", "Ge", "Ge", "Ge", "Ge", "Ge", "Ge", "Ge", "Ge", "Ge", "Ge", "Ge", "Ge", "Ge", "Ge", "Ge", "Ge", "Ge", "Ge", "Ge", "Ge", "Ge", "Ge", "Ge", "Ge", "Ge", "Ge", "Ge", "Ge", "Ge", "Ge", "Ge", "Ge", "Ge", "Ge", "Ge", "Ge", "Ge", "Ge", "Ge", "Ge", "Ge", "Ge", "Ge", "Ge", "Ge", "Ge", "Ge", "Ge", "Ge", "Ge", "Ge", "Ge", "Ge", "Ge", "Ge", "Ge", "Ge", "Ge", "Pd", "Pd", "Ge", "Pd", "Ge", "Pd", "Ge", "Pd", "Pd", "Pd", "Pd", "Ge", "Ge", "Pd", "Pd", "Ga", "Ga", "Ga", "Ga", "Pd", "Pd", "Pd", "Pd", "Pd", "Pd", "Pd", "Pd", "Ga", "Ga", "Ga", "Ga", "Pd", "Pd", "Pd", "Pd", "Pd", "Pd", "Pd", "Pd", "Ga", "Ga", "Ga", "Ga", "Pd", "Pd", "Pd", "Pd", "Pd", "Pd", "Pd", "Pd", "Ga", "Ga", "Ga", "Ga", "Pd", "Pd", "Pd", "Pd", "Pd", "Pd", "Pd", "Pd"], "cartesian_positions_angstrom": [[-1.642, 7.39, -15.486], [1.292, 4.378, -15.417], [-7.816, 13.326, -15.347], [-4.744, 10.275, -15.214], [-0.897, 2.134, -15.145], [-10.02, 11.18, -15.046], [-3.913, 5.146, -14.939], [-7.004, 8.181, -14.876], [-8.774, 15.345, -14.189], [-5.852, 12.283, -14.117], [-2.774, 9.233, -13.908], [0.43, 6.376, -13.961], [-4.918, 7.237, -13.758], [-7.999, 10.322, -13.802], [-1.747, 4.096, -13.783], [1.064, 1.195, -13.792], [-2.218, 6.544, -13.2], [0.614, 3.714, -12.973], [-8.627, 12.796, -12.872], [-5.704, 9.854, -12.665], [-0.516, 8.326, -12.51], [-1.198, 1.535, -12.378], [-10.216, 10.3, -12.245], [-6.763, 7.304, -11.944], [-8.506, 15.291, -11.809], [-5.046, 12.123, -11.77], [-3.678, 8.851, -11.58], [0.194, 5.703, -11.474], [-4.115, 6.395, -11.327], [-8.723, 11.462, -10.705], [0.46, 2.453, -10.833], [-6.537, 10.136, -10.209], [-1.998, 6.006, -10.121], [-9.346, 13.909, -9.998], [-6.022, 6.024, -9.875], [-1.875, 1.988, -9.864], [-6.775, 14.058, -9.701], [-6.116, 8.142, -8.604], [2.119, 3.872, -8.582], [-6.026, 11.985, -8.564], [-1.992, 4.068, -8.554], [-1.968, 7.965, -8.548], [-10.002, 12.097, -8.411], [-4.043, 8.048, -7.185], [0.058, 4.007, -7.166], [-4.04, 12.05, -7.105], [0.019, 8.036, -7.101], [-7.99, 11.966, -7.039], [4.016, 4.043, -7.033], [-8.03, 9.999, -5.636], [-8.009, 14.024, -5.678], [-4.026, 6.046, -5.704], [-4.008, 10.025, -5.703], [-0.007, 2.051, -5.664], [0.02, 6.007, -5.701], [-2.007, 10.033, -4.257], [-6.02, 10.033, -4.257], [2.007, 6.02, -4.257], [-2.007, 6.02, -4.257], [-6.02, 14.047, -4.257], [-10.033, 14.047, -4.257], [-6.02, 8.027, -2.838], [-6.02, 12.04, -2.838], [-2.007, 4.013, -2.838], [-2.007, 8.027, -2.838], [-10.033, 12.04, -2.838], [2.007, 4.013, -2.838], [0.0, 8.027, -1.419], [-4.013, 8.027, -1.419], [-8.027, 16.053, -1.419], [0.0, 4.013, -1.419], [-4.013, 12.04, -1.419], [-8.027, 12.04, -1.419], [-4.013, 6.02, 0.0], [-4.013, 10.033, 0.0], [0.0, 2.007, 0.0], [0.0, 6.02, 0.0], [-8.027, 10.033, 0.0], [-8.027, 14.047, 0.0], [2.007, 6.02, 1.419], [-2.007, 6.02, 1.419], [-6.02, 14.047, 1.419], [-10.033, 14.047, 1.419], [-2.007, 10.033, 1.419], [-6.02, 10.033, 1.419], [-2.007, 4.013, 2.838], [-2.007, 8.027, 2.838], [-10.033, 12.04, 2.838], [2.007, 4.013, 2.838], [-6.02, 8.027, 2.838], [-6.02, 12.04, 2.838], [-8.027, 16.053, 4.257], [0.0, 4.013, 4.257], [-4.013, 12.04, 4.257], [-8.027, 12.04, 4.257], [0.0, 8.027, 4.257], [-4.013, 8.027, 4.257], [-0.108, 2.025, 5.726], [0.003, 5.985, 5.71], [-7.931, 10.021, 5.718], [-8.081, 14.026, 5.656], [-3.986, 6.057, 5.622], [-3.97, 10.056, 5.655], [-6.031, 13.907, 6.983], [-5.964, 6.168, 7.04], [-2.027, 6.024, 7.082], [-10.115, 13.978, 7.088], [-5.861, 9.956, 7.205], [1.912, 6.006, 7.29], [-1.717, 8.138, 8.279], [-10.251, 11.878, 8.369], [-5.838, 12.035, 8.539], [1.85, 3.864, 8.65], [-3.073, 4.42, 8.683], [-5.381, 7.992, 8.664], [-8.026, 11.377, 9.498], [1.661, 6.374, 9.807], [-9.263, 13.497, 10.118], [-0.168, 3.479, 10.012], [-3.323, 7.882, 10.146], [-8.185, 8.936, 10.155], [-4.795, 5.367, 10.359], [-7.57, 15.364, 10.409], [-2.017, 5.036, 10.97], [-6.679, 12.803, 11.077], [-5.981, 8.123, 11.049], [2.13, 3.892, 11.194], [-0.493, 6.992, 11.256], [-3.276, 10.0, 11.345], [0.317, 1.625, 11.679], [-8.862, 10.86, 11.879], [-3.732, 6.642, 12.373], [-6.395, 10.394, 12.43], [-9.335, 13.271, 12.622], [-0.144, 4.196, 12.608], [1.55, 6.291, 12.629], [-4.365, 11.978, 12.573], [-1.717, 8.684, 12.816], [-7.506, 15.075, 12.874], [-4.507, 8.998, 13.453], [-1.5, 6.021, 13.672], [-7.356, 12.247, 13.86], [1.694, 3.125, 13.915], [-0.58, 0.996, 14.028], [-6.674, 6.823, 14.128], [-3.612, 3.928, 14.121], [-9.543, 9.93, 14.127], [-10.07, 12.444, 14.924], [-1.054, 3.427, 14.842], [-4.184, 6.416, 14.769], [-7.058, 9.437, 14.711], [-8.069, 14.469, 15.599], [0.925, 5.489, 15.412], [-2.158, 8.418, 15.492], [-5.04, 11.436, 15.411], [1.472, 2.899, 16.358], [-1.556, 5.96, 16.206], [-4.591, 8.957, 16.142], [-7.572, 11.994, 16.319], [-0.362, 1.109, 16.508], [-3.344, 4.169, 16.528], [-6.38, 7.194, 16.54], [-9.381, 10.137, 16.579], [-9.521, 12.982, 17.664], [-0.499, 3.992, 17.538], [-3.558, 6.98, 17.509], [-6.57, 9.986, 17.463], [-7.33, 15.214, 17.949], [1.688, 6.18, 17.804], [-1.36, 9.206, 17.764], [-4.353, 12.173, 17.843], [2.221, 3.712, 18.606], [-0.806, 6.717, 18.489], [-3.858, 9.728, 18.54], [-6.812, 12.709, 18.682], [0.192, 1.668, 19.225], [-2.823, 4.7, 19.223], [-5.816, 7.751, 19.275], [-8.827, 10.689, 19.301]]}}], "notes_on_the_results": {"notes": ["the chemical potentials given are in the middle of the range that the two crystals allow; the search could add or remove atoms at those, as if from a reservoir, and the interface energy includes what that gained; had the two crystals been their only source, with pure elements left over, the same cells would give about 1.0 J/m², or less if those elements reacted in turn", "at hole barriers under 0.02 eV the Fermi level is inside r²SCAN's own valence band, whose holes may hold the barrier up", "in 1 of its 3 cells the two crystals have mixed, so the interface isn't abrupt: the barrier there is that of the mixed layer found, and not of the contact's own crystal and face, and the interface energy includes the heat of that reaction, as far as this thin cell and short search let it go"]}, "run_times": ["structure search with the learned potential PET-MAD, 3 runs (138 to 179 atoms): 494 to 1,326 s each on 16 vCPUs (AMD EPYC, Intel Xeon).", "r²SCAN relaxation in our DFT code, 3 runs (138 to 179 atoms): 185 to 618 s each on 16 vCPUs (Intel Xeon).", "r²SCAN single point in our DFT code (144 atoms): 258 s on 60 vCPUs (AMD EPYC).", "r²SCAN single point in our DFT code (138 atoms): 181 s on 16 vCPUs (Intel Xeon).", "r²SCAN single point in our DFT code (179 atoms): 202 s on 60 vCPUs (AMD EPYC)."]}